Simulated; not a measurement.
{"formula": "Y2CuScTe5", "space_group": "Cmc2_1", "property": "refractive index and optical absorption", "method": {"name": "r²SCAN+rVV10 by independent particles, moved to HSE06's gap, without excitons, local fields, phonons or spin–orbit coupling", "program": "dft", "known_error": "In our tests on 54 crystals with direct gaps over 1.2 eV, it missed the refractive index measured below the gap by 3% on average, while Abbe numbers were about a quarter too high, and absorption near the edge was often only half the measured."}, "notes": ["The onsets share the error of HSE06's gap. In our tests on 80 compounds of Cu or Ag, HSE06 missed the measured gap by 0.35 eV on average, and was usually too narrow.", "The remaining notes are on the crystal's structure and ground state.", "r²SCAN+rVV10 puts Cu's and Ag's filled d levels too high, so such a compound's gap is typically 0.6 to 1.1 eV too narrow, and can close."], "caution": "Some of these results are doubtful; see the notes after them.", "values": {"refractive_index_at_long_wavelengths": 3.57, "electronic_permittivity": 12.8, "refractive_index_at_589_nm": 4.02, "refractive_index_at_589_nm_by_polarisation": {"along a": 3.77, "along b": 4.04, "along c": 4.23}, "birefringence_at_long_wavelengths": 0.038, "birefringence_at_589_nm": 0.462, "abbe_number": null, "onset_of_direct_absorption_at_1_per_μm_eV": 1.04, "onset_above_band_gap_eV": 0.51, "onset_of_direct_absorption_at_10_per_μm_eV": 1.47, "direct_absorption_at_589_nm_per_μm": 18, "efficiency_of_an_ideal_solar_cell_0.5_μm_thick_by_direct_absorption_percent": 11.8}, "structure": {"cell": {"a": 4.165, "b": 18.378, "c": 12.677}, "sites": [["Y", "4a", 0, 0.1104, 0], ["Y", "4a", 0, 0.1263, 0.3814], ["Cu", "4a", 0, 0.4269, 0.2269], ["Sc", "4a", 0, 0.1877, 0.6749], ["Te", "4a", 0, 0.0418, 0.6212], ["Te", "4a", 0, 0.2858, 0.0187], ["Te", "4a", 0, 0.3087, 0.3394], ["Te", "4a", 0, 0.3508, 0.6862], ["Te", "4a", 0, 0.4994, 0.8984]], "relaxed_in": "r²SCAN+rVV10", "starting_structure": "a calculated one from the Alexandria database"}, "ground_state": {"method": "r²SCAN+rVV10", "program": "dft", "energy_above_hull_meV_per_atom": 45, "magnetic_order": "none"}, "notes_on_the_results": {"notes": ["Every transition is moved up by 0.34 eV, which makes the least direct gap 0.53 eV, as in HSE06. That is also its band gap.", "The transition across r²SCAN+rVV10's least direct gap, at Γ, is forbidden or nearly so: its Kane energy 2|p|²/m is under 0.01 eV. The first transition at that point whose mean Kane energy is 1 eV or more lies 1.88 eV higher.", "Direct absorption that is under 1 per μm, but can still matter in a thick piece, begins at the least direct gap of 0.53 eV.", "Some polarisation reaches 1 per μm at 1.01 eV, and at 1.16 eV all of them do, a spread of 0.15 eV. By axis, it is first reached at 1.16 eV along a, 1.01 eV along b and 1.16 eV along c.", "Up to 8 eV, the mean ε₂, smoothed by 0.1 eV, has peaks of 6.5 at 1.6 eV and 13 at 4.2 eV.", "Light of 589 nm lies above the direct gap, so the index there is the real part of a complex one, which we haven't tested and which can change fast with the wavelength. The mean index doesn't rise from 656 nm to 486, where it is 3.85 and 3.80, so it has no Abbe number.", "Sunlight (AM1.5G) offers 65.6 mA/cm² above the band gap of 0.53 eV, of which a film 500 nm thick on a mirror, with no reflection at its front, absorbs 48.5. With only the radiative loss of a perfect absorber with that gap, a film's efficiency would be 11.8%. That is as uncertain as the absorption near the edge.", "The shift exceeds the gap that it corrects, so the strength of the absorption near the edge is uncertain. If p, d or f levels of Te form a band edge, spin–orbit coupling mixes them, which can brighten a weak or forbidden transition, though not one that parity forbids, and can shrink the spread between polarisations.", "Spin–orbit coupling, which is left out, narrows the least direct gap by 0.10 eV, and may move the onsets by as much.", "The remaining notes are on the crystal's structure and ground state.", "The ground state's band edges weren't searched for again with spin–orbit coupling, so its gap with that may be too wide."]}, "run_times": {"this_property": ["HSE06 single point with band energies, 2 runs (18 atoms, 60 k-points): 78 s (bands at 2 k-points) and 99 s (bands at 5 k-points) on 32 vCPUs (Intel Xeon).", "HSE06 single point (18 atoms, 60 k-points): 67 s on 32 vCPUs (Intel Xeon).", "r²SCAN+rVV10 single point with independent-particle optics (18 atoms, 80 k-points, 249 bands, k·p interpolation between the k-points): 74 s on 16 vCPUs (AMD EPYC).", "r²SCAN+rVV10 single point with independent-particle optics (18 atoms, 80 k-points, 1 k-point for the optics, 54 empty bands): 47 s on 16 vCPUs (AMD EPYC).", "Together these used 2.7 vCPU-hours."]}}